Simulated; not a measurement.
{"formula": "BaPt2", "space_group": "Fd-3m", "property": "relaxed structure and formation energy", "method": {"name": "r²SCAN", "program": "our DFT code", "known_error": "On alloys and other crystals with few anions or none in our tests, it missed measured formation enthalpies by 0.05 eV per atom and volumes by 1.5% on average."}, "notes": ["A learned potential took the relaxation's first steps, and DFT finished it. No distortion of lower symmetry was looked for, except any that an order of spins or orbitals brings, so the crystal may be unstable against one.", "The values with spin–orbit coupling rest on a further run, with no atom moved. All the others leave it out. In our tests on six compounds, our DFT code and VASP differed by 0.01 eV per atom on average in the coupling's effect on the formation energy.", "The hull is built from a list of measured and predicted phases of these elements, in the same method. Most of those were relaxed by a learned potential and then loosely by DFT, which in a few left the potential's cell as it was.", "In our tests the cohesive energies of 22 transition metals missed by 0.4 eV per atom on average, and a compound carries its elements' errors in proportion.", "The states at the Fermi level are averaged over about 0.1 eV.", "The formation energy is relative to bcc Ba and fcc Pt."], "values": {"formation_energy_eV_per_atom": -0.863, "energy_above_hull_meV_per_atom": 0, "cohesive_energy_eV_per_atom": 5.33, "band_gap_eV": 0.0, "states_at_fermi_level_per_eV_per_atom": 0.46, "unenhanced_sommerfeld_coefficient_mJ_per_K2_per_mol_of_atoms": 1.08, "density_g_per_cm3": 13.74, "volume_Å3_per_atom": 21.25, "magnetic_order": "none", "formation_energy_with_spin_orbit_eV_per_atom": -0.814, "band_gap_with_spin_orbit_eV": 0.0, "states_at_fermi_level_with_spin_orbit_per_eV_per_atom": 0.49, "dimensions_of_bonding": 3, "is_polar": false, "nearest_neighbours_Å": {"Pt–Pt": 2.82, "Ba–Pt": 3.31}, "neighbours": {"Ba": "12 Pt at 3.31 Å and 4 Ba at 3.46 Å", "Pt": "6 Pt at 2.82 Å and 6 Ba at 3.31 Å [icosahedron]"}, "lowest_mixture_of_other_formulas": [{"formula": "Ba2Pt3", "space_group": "Cmce", "share_of_atoms": 0.556, "formation_energy_eV_per_atom": -0.903, "structure_is_from": "OQMD"}, {"formula": "BaPt3", "space_group": "R-3m", "share_of_atoms": 0.444, "formation_energy_eV_per_atom": -0.715, "structure_is_from": "Alexandria"}], "energy_above_that_mixture_meV_per_atom": -44}, "structure": {"origin_choice": 2, "cell": {"a": 7.99}, "sites": [["Ba", "8a", 0.125, 0.125, 0.125], ["Pt", "16d", 0.5, 0.5, 0.5]], "relaxed_in": "r²SCAN", "before_relaxation": {"source": "a calculated one from the Materials Project", "space_group": "Fd-3m", "origin_choice": 2, "cell": {"a": 8.03}, "sites": [["Ba", "8a", 0.125, 0.125, 0.125], ["Pt", "16d", 0.5, 0.5, 0.5]]}}, "notes_on_the_results": {"notes": ["Learned potentials relaxed some other structures of this formula and put them higher, and DFT didn't calculate them. The nearest is in space group P6_3/mmc, and is estimated to lie about 90 meV per atom higher.", "The relaxed crystal is itself among the listed phases, one from the Materials Project, and the Materials Project or the COD lists a sample in its space group.", "No lower state came from starting with parallel spins."]}, "run_times": {"relaxation_and_ground_state": ["Our DFT code, r²SCAN single point, 5 runs (6 atoms): from 2 s (7×7×7 k-mesh, light settings) to 16 s (4×4×4 k-mesh, spin-polarised) on 4 vCPUs (AMD EPYC), summing to 37 s.", "Our DFT code, r²SCAN relaxation (6 atoms, 7×7×7 k-mesh, 4 steps): 8 s on 4 vCPUs (AMD EPYC).", "Our DFT code, r²SCAN single point with band energies (6 atoms, 7×7×7 k-mesh, bands at 72 k-points): 5 s on 4 vCPUs (AMD EPYC).", "Our DFT code, r²SCAN single point with density of states (6 atoms, 5×5×5 k-mesh, 10×10×10 k-mesh for the density of states): 3 s on 4 vCPUs (AMD EPYC).", "Our DFT code, r²SCAN+SOC single point with density of states (6 atoms, 5×5×5 k-mesh, 10×10×10 k-mesh for the density of states): 23 s on 16 vCPUs (Intel Xeon).", "Together these used 9.7 vCPU-minutes."]}}